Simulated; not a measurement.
{"formula": "BaMgRuGa2", "space_group": "P4/mmm", "property": "electric field gradients and quadrupole couplings", "method": {"name": "r²SCAN", "program": "dft", "known_error": "In our tests on 74 crystals, 83 quadrupole couplings of various elements lay typically 10% from the measured ones, and within 25% four times in five, though small ones can be far off."}, "notes": ["The gradients are for atoms at rest. Vzz is the tensor's principal value of largest size. A coupling is the size of eQVzz/h, for the isotope's tabulated quadrupole moment Q (Stone, IAEA, INDC(NDS)-0833, 2021)."], "caution": "Some of these results are doubtful; see the notes after them.", "structure": {"cell": {"a": 4.864, "c": 5.029}, "sites": [["Ba", "1a", 0, 0, 0], ["Mg", "1c", 0.5, 0.5, 0], ["Ru", "1d", 0.5, 0.5, 0.5], ["Ga", "2e", 0, 0.5, 0.5]], "relaxed_in": "r²SCAN", "starting_structure": "a calculated one from the Open Quantum Materials Database"}, "values": {"sites": {"Ba": {"Vzz_1e21_V_per_m2": -0.51, "asymmetry": 0.0, "isotope": "137Ba", "quadrupole_coupling_size_MHz": 2.89, "highest_NQR_line_MHz": 1.44}, "Mg": {"Vzz_1e21_V_per_m2": -4.38, "asymmetry": 0.0, "isotope": "25Mg", "quadrupole_coupling_size_MHz": 21.1, "highest_NQR_line_MHz": 6.32}, "Ru": {"Vzz_1e21_V_per_m2": 1.82, "asymmetry": 0.0, "isotope": "101Ru", "quadrupole_coupling_size_MHz": 20.2, "highest_NQR_line_MHz": 6.06}, "Ga": {"Vzz_1e21_V_per_m2": -19.3, "asymmetry": 0.37, "Vzz_axis": "at right angles to c (towards a neighbouring Ru)", "isotope": "69Ga", "quadrupole_coupling_size_MHz": 79.9, "highest_NQR_line_MHz": 40.8}}}, "ground_state": {"method": "r²SCAN", "program": "dft", "energy_above_hull_meV_per_atom": 0, "magnetic_order": "none"}, "notes_on_the_results": {"notes": ["By Löwdin's projections, Ga's p orbital along the axis of Vzz holds 0.92 electrons, and the two across it 0.63 each on average. These counts move charge from anions to cations, so they compare only between sites with like neighbours, and to about 0.03 electron. In our tests such counts followed large changes of a gradient, but not always those of about 10%.", "At Ba, Mg and Ru, a coarser mesh of k-points may change the gradient by up to a quarter, or by 0.04 × 10²¹ V/m² where it is small."]}, "run_times": {"this_property": ["r²SCAN single point with electric field gradients, 2 runs (5 atoms): 21 s (1,568 k-points) and 33 s (3,168 k-points) on 4 vCPUs (AMD EPYC).", "r²SCAN single point (5 atoms, 686 k-points): 13 s on 4 vCPUs (AMD EPYC).", "Together these used 4.5 vCPU-minutes."]}}